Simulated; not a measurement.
{"formula": "Sr2In2O5", "space_group": "Ima2", "property": "electric field gradients and quadrupole couplings", "method": {"name": "r²SCAN", "program": "dft", "known_error": "In our tests on 74 crystals, 83 quadrupole couplings of various elements lay typically 10% from the measured ones, and within 25% four times in five, though small ones can be far off."}, "notes": ["The gradients are for atoms at rest. Vzz is the tensor's principal value of largest size. A coupling is the size of eQVzz/h, for the isotope's tabulated quadrupole moment Q (Stone, IAEA, INDC(NDS)-0833, 2021). A site's number counts its element's sites in the structure's order.", "Spin–orbit coupling is left out, which can move the gradients at and beside In. In our tests it moved some heavy elements' by next to nothing, and Bi's in Bi₂Se₃ by over half.", "The remaining notes are on the crystal's structure and ground state.", "The gap of an oxide of Zn, Cd, In or tetravalent Sn in r²SCAN is often half the real one."], "caution": "Some of these results are doubtful; see the notes after them.", "values": {"sites": {"Sr": {"Vzz_1e21_V_per_m2": -4.39, "asymmetry": 0.74, "isotope": "87Sr", "quadrupole_coupling_size_MHz": 32.4, "highest_NQR_line_MHz": 5.15}, "In1": {"Vzz_1e21_V_per_m2": 11.2, "asymmetry": 0.26, "Vzz_axis": "towards a neighbouring O", "isotope": "115In", "quadrupole_coupling_size_MHz": 210, "highest_NQR_line_MHz": 34.7}, "In2": {"Vzz_1e21_V_per_m2": -12.0, "asymmetry": 0.27, "Vzz_axis": "along a", "isotope": "115In", "quadrupole_coupling_size_MHz": 224, "highest_NQR_line_MHz": 37.1}, "O1": {"Vzz_1e21_V_per_m2": 6.88, "asymmetry": 0.83, "isotope": "17O", "quadrupole_coupling_size_MHz": 4.26, "highest_NQR_line_MHz": 1.16}, "O2": {"Vzz_1e21_V_per_m2": 6.74, "asymmetry": 0.09, "isotope": "17O", "quadrupole_coupling_size_MHz": 4.17, "highest_NQR_line_MHz": 1.25}, "O3": {"Vzz_1e21_V_per_m2": 7.93, "asymmetry": 0.3, "isotope": "17O", "quadrupole_coupling_size_MHz": 4.91, "highest_NQR_line_MHz": 1.45}}}, "structure": {"cell": {"a": 15.86, "b": 6.066, "c": 5.836}, "sites": [["Sr", "8c", 0.107, 0.0251, 0], ["In", "4a", 0, 0, 0.4864], ["In", "4b", 0.25, 0.5634, 0.028], ["O", "4b", 0.25, 0.6177, 0.3858], ["O", "8c", 0.0162, 0.7441, 0.2403], ["O", "8c", 0.1385, 0.0781, 0.4435]], "relaxed_in": "r²SCAN", "starting_structure": "a measured one from the Crystallography Open Database"}, "ground_state": {"method": "r²SCAN", "program": "dft", "energy_above_hull_meV_per_atom": 47, "magnetic_order": "none"}, "notes_on_the_results": {"notes": ["By Löwdin's projections, In1's p orbital along the axis of Vzz holds 0.40 electrons, and the two across it 0.42 each on average; In2's p orbital along the axis of Vzz holds 0.43 electrons, and the two across it 0.39 each on average. These counts move charge from anions to cations, so they compare only between sites with like neighbours, and to about 0.03 electron. So small an imbalance says little about the gradient.", "Where the asymmetry is near 1, Vzz's sign and axis say little."]}, "run_times": {"this_property": ["r²SCAN single point with electric field gradients (18 atoms, 144 k-points): 30 s on 4 vCPUs (Intel Xeon).", "r²SCAN single point (18 atoms, 144 k-points): 41 s on 4 vCPUs (Intel Xeon).", "Together these used 4.7 vCPU-minutes."]}}